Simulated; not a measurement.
{"series": "Hf through openings in monolayer GaS", "what_changes": "the opening", "about": "These values are gathered from the members' own records, and the series may have further members that aren't given here. A pair of members is compared in the methods that have both. The methods disagree on it if two put it in opposite orders, each by more than any stated margin, and it's otherwise too close to tell if one is within that margin. Signs are counted likewise. A percentage is null where the mean size is within the margin. Agreement between methods doesn't show that they're right.", "quantities": [{"quantity": "the barrier for one neutral atom to pass through, from where it lands on the upper face (0 where it falls into the opening; a low one can hide a deep trap, as it leaves out the energy to get away), in eV", "methods_and_checks": ["Plane-wave PAW DFT in our DFT code, on a neutral, free-standing sheet. r²SCAN+rVV10 (in TaS₂ and NbS₂, rev-vdW-DF2) relaxed the minima and paths, which the learned potential PET-MAD-S 1.6 proposed, and the other functionals are single points at its structures. The barriers are unchecked, as we found no measured one for a metal's passage through a known opening. Against related measurements, mostly on supported sheets or bulk crystals, r²SCAN+rVV10 missed two of our marks. Taking a top under the free atom's energy plus 0.3 eV as passable, it gave 4 of 5 reported outcomes (3 of them inferred with DFT's help), but not the only one that was blocked, Au at bilayer silica. For K on graphene it gave a binding 46% (0.46 eV) stronger, and a height just over 7% lower, than those on graphite, against marks of 25% and 7%. It met our marks on 6 bond lengths in graphene's holes (1.2% off on average; 4 are EXAFS fits of N-doped carbon powders) and on adatoms' sites and magnetism (5 of 6 right, but not Co's site). The search can miss a lower path or minimum. A second one, with other random starts and twice the effort, moved 5 of 58 random cases' barriers by over 0.1 eV: one down by 0.4 eV (53%), and four up by 8 to 14%. Another learned potential led DFT to a barrier over 0.1 eV lower in 2 of 27 (by 4 to 5%), and to such a deeper minimum in 1 of 28 (by 7% of its binding). Cells about twice as large moved 10 barriers by 0.05 eV on average (1.5% of their mean, but 45% of the smallest), and their binding energies by up to 7%, though the cases that depend most on the k-mesh weren't among them. In 4 cases VASP, on the same structures, differed by up to 0.02 eV in the barrier (at most 8%) and up to 0.13 eV in the binding energy (29% of that one)."], "members": [{"member": "no defect", "note": "A trap lies on the path, out of which the atom has to climb about 4.2 eV in r²SCAN+rVV10, more than the barrier from above. The highest hop stays outside the sheet, on one face, so the crossing itself is easier than the barrier.", "r²SCAN+rVV10": 0.05, "HSE06+rVV10": 0.04, "rev-vdW-DF2": 0.07, "RPBE": 0.11}, {"member": "one S vacancy in the upper face", "note": "A trap lies on the path, out of which the atom has to climb about 3.9 eV in r²SCAN+rVV10, more than the barrier from above. On the way from below the atom meets a trap, out of which it has to climb about 2.4 eV in r²SCAN+rVV10, more than the barrier from that side. In r²SCAN+rVV10 the cell's moment is 0 μB at the upper landing and 2 at the top, so the barrier assumes that the spin changes freely on the way. In r²SCAN+rVV10 the opening holds the atom 4.1 eV more tightly than the perfect sheet does, so getting away costs more than passing.", "r²SCAN+rVV10": 2.17, "HSE06+rVV10": 2.25, "rev-vdW-DF2": 2.07, "RPBE": 2.04}], "agreement": {"margin": 0.1, "all methods": {"on_each_member's_sign": {"agree": 1, "disagree": 0, "too_close_to_tell": 1}, "on_each_pair's_order": {"agree": 1, "disagree": 0}}, "HSE06+rVV10 against r²SCAN+rVV10": {"on_each_member's_sign": {"agree": 1, "disagree": 0, "too_close_to_tell": 1}, "on_each_pair's_order": {"agree": 1, "disagree": 0}, "mean_difference": 0.035, "mean_absolute_difference_as_percent_of_the_mean_size": 4.1, "mean_absolute_difference_in_changes_between_members_as_percent_of_their_mean_size": 4.2}, "rev-vdW-DF2 against r²SCAN+rVV10": {"on_each_member's_sign": {"agree": 1, "disagree": 0, "too_close_to_tell": 1}, "on_each_pair's_order": {"agree": 1, "disagree": 0}, "mean_difference": -0.04, "mean_absolute_difference_as_percent_of_the_mean_size": 5.4, "mean_absolute_difference_in_changes_between_members_as_percent_of_their_mean_size": 5.7}, "RPBE against r²SCAN+rVV10": {"on_each_member's_sign": {"agree": 1, "disagree": 0, "too_close_to_tell": 1}, "on_each_pair's_order": {"agree": 1, "disagree": 0}, "mean_difference": -0.035, "mean_absolute_difference_as_percent_of_the_mean_size": 8.6, "mean_absolute_difference_in_changes_between_members_as_percent_of_their_mean_size": 9.0}}}, {"quantity": "the atom's binding energy in the deepest minimum that was found at the opening with the sheet's atoms in their places, from the free atom (positive where it binds), in eV", "methods_and_checks": ["Plane-wave PAW DFT in our DFT code, on a neutral, free-standing sheet. r²SCAN+rVV10 (in TaS₂ and NbS₂, rev-vdW-DF2) relaxed the minima and paths, which the learned potential PET-MAD-S 1.6 proposed, and the other functionals are single points at its structures. The barriers are unchecked, as we found no measured one for a metal's passage through a known opening. Against related measurements, mostly on supported sheets or bulk crystals, r²SCAN+rVV10 missed two of our marks. Taking a top under the free atom's energy plus 0.3 eV as passable, it gave 4 of 5 reported outcomes (3 of them inferred with DFT's help), but not the only one that was blocked, Au at bilayer silica. For K on graphene it gave a binding 46% (0.46 eV) stronger, and a height just over 7% lower, than those on graphite, against marks of 25% and 7%. It met our marks on 6 bond lengths in graphene's holes (1.2% off on average; 4 are EXAFS fits of N-doped carbon powders) and on adatoms' sites and magnetism (5 of 6 right, but not Co's site). The search can miss a lower path or minimum. A second one, with other random starts and twice the effort, moved 5 of 58 random cases' barriers by over 0.1 eV: one down by 0.4 eV (53%), and four up by 8 to 14%. Another learned potential led DFT to a barrier over 0.1 eV lower in 2 of 27 (by 4 to 5%), and to such a deeper minimum in 1 of 28 (by 7% of its binding). Cells about twice as large moved 10 barriers by 0.05 eV on average (1.5% of their mean, but 45% of the smallest), and their binding energies by up to 7%, though the cases that depend most on the k-mesh weren't among them. In 4 cases VASP, on the same structures, differed by up to 0.02 eV in the barrier (at most 8%) and up to 0.13 eV in the binding energy (29% of that one)."], "members": [{"member": "no defect", "note": "In r²SCAN+rVV10 a minimum with an atom of the sheet out of its place lies 2.44 eV deeper.", "r²SCAN+rVV10": 2.81, "HSE06+rVV10": 2.86, "rev-vdW-DF2": 3.03, "RPBE": 2.23}, {"member": "one S vacancy in the upper face", "note": "In r²SCAN+rVV10 a minimum with an atom of the sheet out of its place lies 1.13 eV deeper.", "r²SCAN+rVV10": 5.26, "HSE06+rVV10": 5.2, "rev-vdW-DF2": 5.1, "RPBE": 4.38}], "agreement": {"margin": 0.1, "all methods": {"on_each_member's_sign": {"agree": 2, "disagree": 0}, "on_each_pair's_order": {"agree": 1, "disagree": 0}}, "HSE06+rVV10 against r²SCAN+rVV10": {"on_each_member's_sign": {"agree": 2, "disagree": 0}, "on_each_pair's_order": {"agree": 1, "disagree": 0}, "mean_difference": -0.005, "mean_absolute_difference_as_percent_of_the_mean_size": 1.4, "mean_absolute_difference_in_changes_between_members_as_percent_of_their_mean_size": 4.5}, "rev-vdW-DF2 against r²SCAN+rVV10": {"on_each_member's_sign": {"agree": 2, "disagree": 0}, "on_each_pair's_order": {"agree": 1, "disagree": 0}, "mean_difference": 0.03, "mean_absolute_difference_as_percent_of_the_mean_size": 4.7, "mean_absolute_difference_in_changes_between_members_as_percent_of_their_mean_size": 15.5}, "RPBE against r²SCAN+rVV10": {"on_each_member's_sign": {"agree": 2, "disagree": 0}, "on_each_pair's_order": {"agree": 1, "disagree": 0}, "mean_difference": -0.73, "mean_absolute_difference_as_percent_of_the_mean_size": 18.1, "mean_absolute_difference_in_changes_between_members_as_percent_of_their_mean_size": 12.2}}}]}